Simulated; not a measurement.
{"formula": "Sc4NbZn5", "space_group": "P4/mmm", "property": "Bader charges", "method": {"name": "r²SCAN, with Bader's analysis of the density", "program": "our DFT code", "known_error": "In our tests on over 100 crystals, our DFT code's and VASP's mean charges of an element differed by 0.01 e in the median, and by about 0.3 e at most, in perchlorates, where our DFT code's match a calculation with all the electrons."}, "notes": ["Sites are numbered by element in the order of the structure's list, and are given only where an element's atoms differ by 0.05 e or more.", "A Bader charge is not an oxidation state: in a salt it's usually smaller, and in an alloy it also counts how the atoms share the space.", "Our own script averages the atoms' charges, and gives any maximum of the density on a bond between two like atoms of a non-metal or metalloid to those atoms.", "Electrons between the atoms, as in an electride, count as an atom's unless the density has a maximum there."], "structure": {"cell": {"a": 3.291, "c": 16.454}, "sites": [["Sc", "2g", 0, 0, 0.1932], ["Sc", "2g", 0, 0, 0.3974], ["Nb", "1a", 0, 0, 0], ["Zn", "1d", 0.5, 0.5, 0.5], ["Zn", "2h", 0.5, 0.5, 0.0939], ["Zn", "2h", 0.5, 0.5, 0.2939]], "relaxed_in": "r²SCAN", "starting_structure": "a calculated one from the Alexandria database"}, "values": {"mean_charges_e": {"Sc": 1.45, "Nb": 0.49, "Zn": -1.25}, "charges_of_unlike_sites_e": {"Zn1": -1.47, "Zn2": -0.96, "Zn3": -1.44}, "mean_basin_volumes_Å3": {"Sc": 12.1, "Nb": 18.4, "Zn": 22.3}}, "ground_state": {"method": "r²SCAN", "program": "our DFT code", "energy_above_hull_meV_per_atom": 56, "magnetic_order": "none"}, "run_times": {"this_property": ["Our DFT code, r²SCAN single point with Bader charges (10 atoms, 484 k-points): 26 s on 4 vCPUs (AMD EPYC)."]}}